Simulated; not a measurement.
{"formula": "Zr6O11", "space_group": "Pmm2", "property": "Seebeck coefficient against doping and temperature", "of": {"carriers": "holes"}, "method": {"name": "Boltzmann equation at a constant relaxation time, on HSE06's bands with spin–orbit coupling, as our own script fitted them to its levels and r²SCAN's", "program": "The DFT code and BoltzTraP2 26.3.1", "known_error": "In our tests on 16 doped crystals with gaps under 1 eV in r²SCAN, it missed 66 measured coefficients by 20 μV/K in the median, and nine in ten by under 70. Our checks add no k-points between the lines that a note describes, so a value can occasionally be off by several times what they show, above all where many bands cross near an edge, as in a supercell."}, "notes": ["Each mass is that of one parabolic band with as many holes and the same conductivity or Seebeck coefficient. Those are of the holes alone, and count the undoped crystal's own among them.", "While one sign of carrier conducts, the coefficient depends on how the relaxation time changes with energy, and not on its length. The second set of values has scattering in proportion to the density of states, which in doped crystals missed measurements by more, nearly always falling short, and sometimes had the wrong sign.", "The highest power factor is sought among the dopings of 10¹⁷ to 10²¹ per cm³ that give the coefficient the carriers' own sign, and leave the Fermi level within 0.5 eV of the gap.", "Doping only moves the Fermi level in the static crystal's bands, which is crude at 10²¹ per cm³. Phonon drag and polarons are left out, and whether the crystal can be so doped or so heated isn't calculated."], "caution": "Some of these results are doubtful; see the notes after them.", "values": {"net_doping_per_cm3": [1e+18, 1e+19, 1e+20, 1e+21], "seebeck_coefficient_microvolt_per_K": {"300 K": [547, 349, 152, 27], "600 K": [608, 410, 213, 66], "900 K": [594, 455, 260, 102]}, "seebeck_coefficient_with_scattering_by_density_of_states_microvolt_per_K": {"300 K": [542, 344, 146, -2], "600 K": [594, 395, 196, 9], "900 K": [588, 426, 227, 38]}, "seebeck_coefficient_by_axis_microvolt_per_K": {"a": {"300 K": [544, 346, 148, 18], "600 K": [602, 403, 205, 46], "900 K": [594, 442, 245, 75]}, "b": {"300 K": [556, 358, 162, 41], "600 K": [626, 428, 232, 97], "900 K": [596, 485, 291, 139]}, "c": {"300 K": [null, null, null, null], "600 K": [null, null, null, null], "900 K": [null, null, null, null]}}, "conductivity_over_relaxation_time_1e18_per_ohm_m_s": {"300 K": [0.018, 0.18, 1.8, 13], "600 K": [0.017, 0.17, 1.6, 12], "900 K": [0.016, 0.15, 1.4, 11]}, "conductivity_over_relaxation_time_by_axis_1e18_per_ohm_m_s": {"a": {"300 K": [0.04, 0.4, 3.9, 24], "600 K": [0.036, 0.35, 3.4, 22], "900 K": [0.032, 0.3, 2.9, 19]}, "b": {"300 K": [0.014, 0.14, 1.4, 14], "600 K": [0.014, 0.14, 1.4, 14], "900 K": [0.015, 0.14, 1.4, 14]}, "c": {"300 K": [null, null, null, null], "600 K": [null, null, null, null], "900 K": [null, null, null, null]}}, "undoped_seebeck_coefficient_microvolt_per_K": {"600 K": 48, "900 K": 24}, "undoped_seebeck_coefficient_with_scattering_by_density_of_states_microvolt_per_K": {"600 K": 360, "900 K": 218}, "undoped_seebeck_coefficient_by_axis_microvolt_per_K": {"a": {"600 K": 242, "900 K": 118}, "b": {"600 K": -259, "900 K": -121}, "c": {"600 K": null, "900 K": null}}, "undoped_conductivity_over_relaxation_time_1e18_per_ohm_m_s": {"600 K": 9.7e-05, "900 K": 0.0059}, "undoped_conductivity_over_relaxation_time_by_axis_1e18_per_ohm_m_s": {"a": {"600 K": 0.00018, "900 K": 0.011}, "b": {"600 K": 0.00011, "900 K": 0.0069}, "c": {"600 K": null, "900 K": null}}, "undoped_carriers_of_each_sign_per_cm3": {"600 K": 3100000000000000.0, "900 K": 2.1e+17}, "fermi_level_below_the_valence_band_top_eV": {"300 K": [-0.11, -0.05, 0.02, 0.27], "600 K": [-0.27, -0.14, -0.01, 0.24], "900 K": [-0.43, -0.26, -0.07, 0.21]}, "conductivity_mass_in_electron_masses": {"300 K": [1.6, 1.6, 1.6, 2.2], "600 K": [1.7, 1.7, 1.7, 2.4], "900 K": [1.9, 1.9, 2.0, 2.6]}, "seebeck_mass_in_electron_masses": {"300 K": [1.5, 1.5, 1.3, 0.89], "600 K": [1.2, 1.2, 1.2, 1.1], "900 K": [1.2, 1.2, 1.1, 1.2]}, "highest_power_factor_over_relaxation_time_1e10_W_per_m_K2_s": {"300 K": 4.1, "600 K": 7.7, "900 K": 12}, "doping_at_that_power_factor_per_cm3": {"300 K": 8e+19, "600 K": 2e+20, "900 K": 4e+20}, "seebeck_coefficient_at_that_power_factor_microvolt_per_K": {"300 K": 171, "600 K": 172, "900 K": 160}, "gap_of_these_bands_eV": 1.15}, "structure": {"cell": {"a": 3.587, "b": 3.604, "c": 15.612}, "sites": [["Zr", "1a", 0, 0, 0], ["Zr", "1a", 0, 0, 0.3313], ["Zr", "1a", 0, 0, 0.6645], ["Zr", "1d", 0.5, 0.5, 0.1665], ["Zr", "1d", 0.5, 0.5, 0.4969], ["Zr", "1d", 0.5, 0.5, 0.8319], ["O", "1b", 0, 0.5, 0.0655], ["O", "1b", 0, 0.5, 0.2337], ["O", "1b", 0, 0.5, 0.3972], ["O", "1b", 0, 0.5, 0.5641], ["O", "1b", 0, 0.5, 0.7311], ["O", "1b", 0, 0.5, 0.8984], ["O", "1c", 0.5, 0, 0.1046], ["O", "1c", 0.5, 0, 0.4311], ["O", "1c", 0.5, 0, 0.5989], ["O", "1c", 0.5, 0, 0.7669], ["O", "1c", 0.5, 0, 0.9351]], "relaxed_in": "r²SCAN", "starting_structure": "a calculated one from the Alexandria database"}, "ground_state": {"method": "r²SCAN", "program": "dft", "energy_above_hull_meV_per_atom": 82, "magnetic_order": "none"}, "notes_on_the_results": {"notes": ["The bands are r²SCAN's, corrected by a fit to HSE06's own levels at 42 k-points. Near the edges the fit misses a point that is left out of it by about 4 meV, on average.", "The bands have a gap of 1.15 eV, against a gap of 0.68 eV in r²SCAN with spin–orbit coupling.", "The sums count the calculated bands' states within 1.2 eV of the band edges, with BoltzTraP2's limit on the Fermi function's argument (fd._FD_XMAX) set to 60. For the second set, our script finds the mean squared velocity at each energy in bins of 0.005 meV, on up to eight randomly shifted k-meshes.", "BoltzTraP2 interpolated the bands from 540 k-points that symmetry leaves distinct, and misses further points near the edges by about 1 meV. The crystal's lattice planes lie up to 15.6 Å apart, so each k-point near a band edge was put on a line of 16 across the zone, at right angles to those planes. As a check, the sums were repeated with lines of half as many, and with a Fourier series that is smoother from one line to the next, each time with other random shifts. That changes the given tables of Seebeck coefficients and conductivities by 5% or less, with a coefficient's size taken as at least 86 μV/K and at most 500. Any that it changes by over 5%, or doesn't give, is null, as is an axis's coefficient wherever its conductivity is. So is any mass or power factor that rests on one, or itself changes by over 10%, or whose best doping isn't settled. The values along an axis are null wherever it conducts under 2% as well as the best, since the fit's errors of a few meV can exceed the bands' own dispersion along it.", "The undoped crystal's own electrons and holes change the coefficient by 10 μV/K or more up to 10¹⁸ per cm³ at 900 K, and the second set's often at heavier doping and lower temperature too. Those values hang on the gap, and on giving electrons and holes the same relaxation time.", "The undoped values hang on the gap, and the coefficient above all on the assumption that electrons and holes have the same relaxation time. At 600 K they hold only for a perfect crystal, since a real one's defects can outnumber so few carriers. At 300 K so few carriers cross the gap that they aren't given.", "The values without an axis are for grains of all orientations side by side. It can conduct under 5% as well along c as it does at best, so the coefficient there is of little use, and a few carriers of the other sign can set it.", "The remaining notes are on the crystal's structure and ground state.", "Learned potentials relaxed some other structures of this formula and put them higher, and DFT didn't calculate them, so one may still be lower.", "At its size, the gap in r²SCAN is typically 20 to 40% too narrow, by our tests, and can be under half the real one."]}, "run_times": {"this_property": ["r²SCAN+SOC single point with band energies, 10 runs (17 atoms, 98 k-points): from 27 s (bands at 11 k-points) to 2.1 min (bands at 82 k-points) on 16 vCPUs, summing to 12 min.", "Gaussian-process model of a hybrid's correction to the bands, 3 runs: 1 s each on 4 vCPUs (AMD EPYC), summing to 3 s.", "HSE06+SOC single point with band energies, 3 runs (17 atoms, 30 k-points, light settings): from 2.9 min (bands at 12 k-points) to 6.2 min (bands at 9 k-points) on 16 vCPUs, summing to 12 min.", "BoltzTraP2, band interpolation and Boltzmann transport, 3 runs (17 atoms, 16 bands): from 17 s (299 irreducible k-points) to 37 s (540 irreducible k-points) on 4 vCPUs (AMD EPYC), summing to 87 s.", "Together these used 6.6 vCPU-hours."]}}